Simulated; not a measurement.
{"formula": "SrSn3", "space_group": "P4mm", "property": "optical response and colour of a metal", "method": {"name": "r²SCAN", "program": "dft", "known_error": "In our tests on 21 metals, its reflectance near 633 nm missed the measured one by 4 percentage points in the median, but by 19 to 28 in copper, TiN and AuAl₂, and in an earlier test by 38 in VN."}, "notes": ["The spectrum is that of independent particles, without local fields or spin–orbit coupling. The free electrons' damping isn't calculated, but taken as 0.1 eV. The transitions between bands are smeared by 0.1 eV, and their lifetimes, which would smooth peaks and dips, are left out.", "A reflectance is a flat surface's at normal incidence, and the colour is that of its mirror reflection in daylight. They and ε are means over polarisations. The film is free-standing and has that mean ε, and the sunlight is AM1.5G. The sphere is far smaller than the wavelength, and a value for a range is a mean over photon energy. The dip is the lowest clear local minimum from 390 to 750 nm, and its place is only rough.", "The lowest plasmon is taken as the first energy at which ε₁ rises through zero with an ε₂ under 2, or under 5 if that zero is sharp. The strongest peak of energy loss can lie far higher. Over 8 eV ε₁ often grazes zero, so the plasmon can be many eV wide, and another zero could have counted. Its energy hasn't been tested against measurement.", "The remaining notes are on the crystal's structure and ground state.", "r²SCAN puts grey tin, the reference for Sn, about 0.1 eV per atom too far below white tin, the metal (against the real difference in Mehl et al., arXiv:2010.07168). So a metal's formation energy can be about 0.1 eV too high for each Sn atom, as our fit to measured intermetallics also finds, with a wide scatter. That changes its energy above the hull only where elemental Sn is a competing phase."], "structure": {"cell": {"a": 4.749, "c": 5.327}, "sites": [["Sr", "1a", 0, 0, 0], ["Sn", "1b", 0.5, 0.5, 0.1466], ["Sn", "2c", 0.5, 0, 0.5197]], "relaxed_in": "r²SCAN", "starting_structure": "a calculated one from the Open Quantum Materials Database"}, "values": {"unscreened_plasma_energy_of_free_electrons_eV": 3.36, "least_unscreened_plasma_energy_over_polarisations_eV": 2.21, "polarisation_of_plasmon_and_onset": "across c", "lowest_plasmon_eV": 12.41, "interband_onset_eV": null, "reflectance_percent": {"450 nm": 68, "550 nm": 65, "633 nm": 64, "650 nm": 66}, "permittivity_at_633_nm": {"ε1": -5.9, "ε2": 21}, "dip_in_reflectance": {"wavelength_nm": 600, "reflectance_percent": 61}, "interband_ε2": {"0.5 eV": 95, "0.75 eV": 75, "1 eV": 58, "1.25 eV": 43, "1.5 eV": 32, "2 eV": 21, "3 eV": 11, "5 eV": 5.1}, "plasmonic_quality_−ε1/ε2_at_633_nm": 0.28, "colour_CIELAB": {"L*": 84, "a*": -1, "b*": -3, "C*": 3}, "sunlight_absorbed_by_an_opaque_piece_percent": 32, "daylight_through_a_10_nm_film_percent": 18, "width_of_hyperbolic_range_eV": 0.0, "absorption_of_a_small_sphere_in_water_um2_per_um3": {"400 to 700 nm": 13, "700 to 1350 nm": 3.0}, "mean_interband_ε2_from_800_to_2500_nm": 58}, "ground_state": {"method": "r²SCAN", "program": "dft", "energy_above_hull_meV_per_atom": 53, "magnetic_order": "none"}, "notes_on_the_results": {"notes": ["The free electrons' plasma energy is 3.36 eV (3.8 across c and 2.2 along c). The plasmon is given for light polarised across c, where the crystal conducts best. With the transitions between bands, the lowest plasmon lies at 12.41 eV, where that polarisation's ε₁ rises through zero and ε₂, with the free electrons' part, is 0.24.", "For light polarised across c, the ε₂ of the transitions between bands is already over 1 at 0.3 eV, the lowest energy that is looked at, so no onset is given. A clear window, in which it stays under 1 just above the plasmon, is looked for only where the plasmon lies under 5 eV.", "At 633 nm, by axis, ε is −13 + 18i across c and 8.3 + 28i along c. Depending on the polarisation, it reflects 69% across c and 55% along c, a contrast of 14 points.", "The absorption of a small sphere of it in water has no strong, clear peak between 0.5 and 5 eV, but rises to 103 μm² per μm³ by 5 eV. The sphere's plasmon needs ε₁ near −3.5 and a small ε₂.", "From 0.33 eV to 2.26 eV, ε₁ is negative for one polarisation and positive for another. But to count as hyperbolic it has to be larger in size than ε₂ in both, and no such range is 0.05 eV wide. Within that stretch it comes nearest at 1.33 eV, where ε is −31 + 46i across c and 19 + 29i along c."]}, "run_times": {"this_property": ["r²SCAN single point with independent-particle optics (4 atoms, 490 k-points, 245-point k-mesh for the optics, 66 bands, k·p interpolation between the k-points): 42 s on 4 vCPUs (Intel Xeon)."]}}